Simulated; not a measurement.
{"formula": "Na2ZnSn2S6", "space_group": "Fdd2", "property": "relaxed structure and ground state", "method": {"name": "r²SCAN", "program": "ABINIT 10.8.3", "in_general": "The crystal is relaxed with density functional theory in ABINIT, a plane-wave PAW code, using r²SCAN, a meta-GGA functional, with spin. DFT starts from a learned potential's guess (PET-MAD or PET-OMat) where that lies near the starting structure, and from the starting structure too where the guess goes far. A few collinear magnetic orders are tried wherever a moment survives, and the relaxation keeps the starting symmetry unless such an order lowers it. All this is at 0 K, for perfectly ordered crystals, without zero-point energy, spin–orbit coupling, a Hubbard U or long-range dispersion forces. ABINIT's PAW files are the JTH set, which was made with PBE."}, "structure": {"cell": {"a": 13.073, "b": 23.717, "c": 7.335}, "sites": [["Na", "16b", 0.079, 0.2014, 0], ["Zn", "8a", 0, 0, 0.2403], ["Sn", "16b", 0.122, 0.1116, 0.5134], ["S", "16b", 0.0394, 0.4219, 0.5583], ["S", "16b", 0.0559, 0.364, 0.0723], ["S", "16b", 0.1051, 0.2663, 0.6732]], "relaxed_in": "r²SCAN", "starting_structure": "a measured one from the Crystallography Open Database", "before_relaxation": {"space_group": "Fdd2", "cell": {"a": 12.951, "b": 23.58, "c": 7.285}, "sites": [["Na", "16b", 0.0803, 0.2028, 0], ["Zn", "8a", 0, 0, 0.2381], ["Sn", "16b", 0.1234, 0.1115, 0.511], ["S", "16b", 0.0374, 0.4209, 0.5546], ["S", "16b", 0.0545, 0.364, 0.0696], ["S", "16b", 0.1035, 0.266, 0.6728]]}}, "values": {"volume_Å3_per_atom": 25.84, "density_g_per_cm3": 3.16, "formation_energy_eV_per_atom": -0.856, "band_gap_eV": 2.17, "least_direct_gap_eV": 2.17, "magnetic_order": "none"}, "measured": ["Measured at an unlisted temperature: a = 12.951 Å, b = 23.580 Å and c = 7.285 Å (Yohannan and Vidyasagar, Journal of Solid State Chemistry, 2016; COD 1561496). The relaxed volume is 2.2% larger. In the measured cell, the relaxed fractional coordinates put every atom within 0.04 Å of its measured place."], "notes_on_the_results": {"notes": ["Relaxed Na₂ZnSn₂S₆: space group Fdd2, 22 atoms in the primitive cell, 25.84 Å³ per atom, 3.16 g/cm³", "Neighbours: Na has 5 S (4 at 2.83 to 2.93 and 1 at 3.33 Å) [2 more S at 3.90 to 3.92 Å]. Zn has 4 S (2 at 2.34 and 2 at 2.35 Å) [ZnS₄ tetrahedron]. Sn has 4 S (2 at 2.38, 1 at 2.43 and 1 at 2.45 Å) [SnS₄ tetrahedron, angles 101 to 116°]. S1 has 1 Zn at 2.34 Å, 1 Sn at 2.38 Å (Zn–S–Sn 103°) and 2 Na at 2.93 and 3.33 Å. S2 has 2 Sn at 2.43 and 2.45 Å (102° apart) and 1 Na at 2.87 Å. S3 has 1 Zn at 2.35 Å, 1 Sn at 2.38 Å (Zn–S–Sn 102°) and 2 Na at 2.83 and 2.87 Å. The shortest Na–Sn distance is 3.65 Å, Zn–Sn 3.68 Å and Sn–Sn 3.80 Å.", "Formation energy: −0.856 eV per atom, from bcc Na (space group Im-3m), hcp Zn (space group P6_3/mmc), grey Sn (space group Fd-3m) and orthorhombic S₈ (space group Fddd).", "Magnetism: no moments survive from a start with parallel spins.", "Band gap (r²SCAN): 2.17 eV, direct, at Γ."]}, "run_times": {"this_calculation": ["ABINIT, r²SCAN single point, 2 runs (22 atoms): 12 min (48 k-points) and 13 min (12 k-points, spin-polarised, light settings) on 16 vCPUs (Intel Xeon).", "The learned potential PET-OMat, finite-difference Hessian to precondition DFT's relaxation (22 atoms): 12 s on 4 vCPUs (AMD EPYC).", "ABINIT, r²SCAN relaxation (22 atoms, 12 k-points, 3 steps): 21 min on 16 vCPUs (Intel Xeon).", "ABINIT, r²SCAN single point with band energies (22 atoms, 3×3×3 k-mesh, bands at 42 k-points): 16 min on 16 vCPUs (Intel Xeon).", "Together these used 17 vCPU-hours."]}}